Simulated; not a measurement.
{"formula": "La12In3Al", "space_group": "P4/mmm", "property": "orbital make-up of the electronic states", "method": {"name": "r²SCAN, with Löwdin's projections of the states", "program": "our DFT code", "known_error": "In our tests on 61 crystals, our DFT code and VASP agreed within 0.05 eV on a centre and 1 point on a share nine times in ten, but another choice of orbitals often changes a share by 10 to 60% of itself, and typically moves a centre by 0.1 eV, or by 0.3 for an early metal's d and 0.7 for a metal's p."}, "notes": ["Our DFT code projects the states on free atoms' orbitals, made orthogonal by Löwdin's method, and our own script averages over energy, so counts and shares are approximate.", "A shell's centre is the mean energy of the middle 80% of its filled states, over all its element's atoms, and its marks are the means around their 10% and 90% points. Its count includes its share of the bonds, so a formally empty shell has one too.", "Energies are from the Fermi level, and states are counted down to −12 eV, or −17 for La 5d, In 5s, In 5p and Al 3p. A shell may have gaps between its marks, so its centre is a mean and needn't be a level. Weight in a distant band can pull a mark far out, and the centre too.", "Densities of states are of both spins, and are converged to about 5%, except beside narrow peaks and in dips. Those at the Fermi level are averaged over about 0.1 eV, so beside a steep edge they take in its tail.", "The rest of the states lies in shells that aren't named, such as most elements' outer s, or in no orbital, as between the atoms. Most metals' empty p shells aren't projected on, so their neighbours' counts and shares take in part of that weight.", "The d shell of La is wide enough to take in part of the neighbours' states, so its weight in the filled states and at the Fermi level can be too high.", "The f shell of La is empty in the free atom, so its count is mixed in from other states, and its weight in the filled states and at the Fermi level depends much on the projection.", "These states are calculated without spin–orbit coupling, which would split In 5p."], "caution": "The crystal's structure or ground state is in some doubt; see the notes after the results.", "structure": {"cell": {"a": 5.056, "c": 20.231}, "sites": [["La", "1a", 0, 0, 0], ["La", "1b", 0, 0, 0.5], ["La", "2g", 0, 0, 0.2532], ["La", "4i", 0, 0.5, 0.1262], ["La", "4i", 0, 0.5, 0.379], ["In", "1c", 0.5, 0.5, 0], ["In", "2h", 0.5, 0.5, 0.2517], ["Al", "1d", 0.5, 0.5, 0.5]], "relaxed_in": "r²SCAN", "starting_structure": "a calculated one from the Alexandria database"}, "values": {"filled_shells": {"La 5d": {"electrons_per_atom": 2.3, "centre_eV": -1.05, "lower_mark_eV": -3.3, "upper_mark_eV": -0.2}, "La 4f": {"electrons_per_atom": 0.1, "centre_eV": -0.75, "lower_mark_eV": -2.1, "upper_mark_eV": -0.1}, "In 5s": {"electrons_per_atom": 1.2, "centre_eV": -5.17, "lower_mark_eV": -5.5, "upper_mark_eV": -4.4}, "In 5p": {"electrons_per_atom": 2.1, "centre_eV": -1.2, "lower_mark_eV": -2.0, "upper_mark_eV": -0.4}, "Al 3p": {"electrons_per_atom": 2.1, "centre_eV": -1.18, "lower_mark_eV": -2.0, "upper_mark_eV": -0.4}}, "states_at_the_fermi_level_per_eV_per_atom": 1.32, "mean_states_per_eV_per_atom_in_ranges_from_the_fermi_level": {"−1.5 to 0 eV": 1.28, "−0.3 to 0 eV": 1.1, "0 to 0.3 eV": 1.26, "0 to 1.5 eV": 1.4}, "shares_at_the_fermi_level_percent": {"La 5d": 73, "In 5p": 9, "La 4f": 8, "Al 3p": 3, "the rest": 6}, "states_at_the_fermi_level_per_eV_per_atom_of_its_element": {"La 5d": 1.3, "La 4f": 0.14, "In 5s": 0.009, "In 5p": 0.66, "Al 3p": 0.7}}, "ground_state": {"method": "r²SCAN", "program": "our DFT code", "energy_above_hull_meV_per_atom": 15, "magnetic_order": "ferromagnetic", "kind_of_order_is_decided_in_this_method": false}, "notes_on_the_results": {"notes": ["Within 1.5 eV of the Fermi level the density of states, per eV and atom and averaged over about 0.1 eV, is highest (2.07) at +1.15 eV. Within 1.5 eV of the Fermi level it is lowest (0.90) at −0.30 eV.", "The remaining notes are on the crystal's structure and ground state.", "The magnetic order is undecided, since the lowest states are too close to rank with confidence. DFT often gives a metal weak moments that the real one lacks, so this one's may not be real."]}, "run_times": {"this_property": ["Our DFT code, r²SCAN single point with density of states, 2 runs (16 atoms, 676-point k-mesh for the density of states, spin-polarised): 2.7 min (147 k-points) and 3.3 min (363 k-points) on 16 vCPUs (AMD EPYC)."]}}